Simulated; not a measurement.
{"formula": "SbSe", "space_group": "P-3m1", "property": "Raman spectrum", "method": {"name": "harmonic modes at Γ, from force constants by displacements in r²SCAN+rVV10", "program": "The DFT code, with our own scripts for the modes and their symmetries", "known_error": "In our tests on 8 metals, half of 23 measured Raman lines were met within 2.1%, but three were 13 to 15% off."}, "notes": ["Only a few kinds of bond are examined in naming a mode's motion, so it may also stretch others.", "The lines' areas aren't calculated.", "The k-points can move a metal's low modes far: in our tests a denser mesh raised one by half in one metal, and made a large imaginary one real in another.", "The values leave out spin–orbit coupling."], "caution": "Some of these results are doubtful; see the notes after them.", "structure": {"cell": {"a": 4.076, "c": 23.393}, "sites": [["Sb", "2c", 0, 0, 0.1244], ["Sb", "2d", "1/3", "2/3", 0.2826], ["Sb", "2d", "1/3", "2/3", 0.5345], ["Se", "2c", 0, 0, 0.3483], ["Se", "2d", "1/3", "2/3", 0.0596], ["Se", "2d", "1/3", "2/3", 0.796]], "relaxed_in": "r²SCAN+rVV10", "starting_structure": "a calculated one, made by putting other elements into a structure from the Materials Project or the Crystallography Open Database and relaxing it with the learned potential PET-OMat"}, "values": {"lines_allowed_by_symmetry": 12, "strongest_line_cm-1": null, "strongest_line_percent_of_area": null, "strongest_line_efficiency_1e-9_per_cm_per_sr": null, "total_efficiency_1e-9_per_cm_per_sr": null, "lines": [{"frequency_cm-1": 16, "symmetry": "Eg", "kinetic_energy_and_motion": "Sb 65%, Se 35%"}, {"frequency_cm-1": 26, "symmetry": "A1g", "kinetic_energy_and_motion": "Sb 50%, Se 50%"}, {"frequency_cm-1": 49, "symmetry": "Eg", "kinetic_energy_and_motion": "Sb 77%, Se 23%"}, {"frequency_cm-1": 83, "symmetry": "A1g", "kinetic_energy_and_motion": "Sb 51%, Se 49%"}, {"frequency_cm-1": 84, "symmetry": "Eg", "kinetic_energy_and_motion": "Se 66%, Sb 34%; stretches Sb–Se"}, {"frequency_cm-1": 130, "symmetry": "Eg", "kinetic_energy_and_motion": "Se 78%, Sb 22%; stretches Sb–Se"}, {"frequency_cm-1": 135, "symmetry": "Eg", "kinetic_energy_and_motion": "Se 98%; stretches Sb–Se"}, {"frequency_cm-1": 155, "symmetry": "A1g", "kinetic_energy_and_motion": "Se 100%; stretches Sb–Se"}, {"frequency_cm-1": 166, "symmetry": "Eg", "kinetic_energy_and_motion": "Sb 100%; stretches Sb–Sb"}, {"frequency_cm-1": 193, "symmetry": "A1g", "kinetic_energy_and_motion": "Se 50%, Sb 50%; stretches Sb–Se"}, {"frequency_cm-1": 200, "symmetry": "A1g", "kinetic_energy_and_motion": "Sb 84%, Se 16%; stretches Sb–Sb"}, {"frequency_cm-1": 203, "symmetry": "A1g", "kinetic_energy_and_motion": "Sb 65%, Se 35%"}], "optical_modes_by_where_symmetry_allows_them": {"Raman": "6A1g + 6Eg", "infrared": "5A2u + 5Eu"}}, "ground_state": {"method": "r²SCAN+rVV10", "program": "dft", "energy_above_hull_meV_per_atom": 22, "magnetic_order": "none"}, "notes_on_the_results": {"notes": ["In r²SCAN+rVV10 the crystal has no gap, so any laser would be in resonance.", "The lowest frequency is too near zero to tell whether the crystal would distort, since for such a vibration a real one under 20 cm⁻¹ can't be told from an imaginary one.", "A separate calculation of its harmonic spectrum, by frozen waves, found no imaginary mode at its own wavevectors.", "The remaining notes are on the crystal's structure and ground state.", "Learned potentials relaxed some other structures of this formula and put them higher, and DFT didn't calculate them, so one may still be lower.", "The ground state's bands, in r²SCAN+rVV10, touch or overlap only slightly, and that functional can close a real gap."]}, "run_times": {"this_property": ["r²SCAN+rVV10 finite-difference Γ-point phonons with their ground state (12 atoms, 288 k-points): 9.3 min on 16 vCPUs (AMD EPYC)."]}}